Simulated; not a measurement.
{"formula": "Bi2TeO6", "space_group": "Cmce", "property": "Seebeck coefficient against doping and temperature", "of": {"carriers": "holes"}, "method": {"name": "Boltzmann equation at a constant relaxation time, on r²SCAN's bands with spin–orbit coupling", "program": "The DFT code and BoltzTraP2 26.3.1", "known_error": "In our only tests with gaps over 1 eV in r²SCAN, on three oxides and TiCoSb, whose gaps reach 2.2 eV, it fell short of all 14 measured coefficients, typically by a third. Our checks add no k-points between the lines that a note describes, so a value can occasionally be off by several times what they show, above all where many bands cross near an edge, as in a supercell."}, "notes": ["Each mass is that of one parabolic band with as many holes and the same conductivity or Seebeck coefficient.", "The values without an axis are for grains of all orientations side by side.", "While one sign of carrier conducts, the coefficient depends on how the relaxation time changes with energy, and not on its length. The second set of values has scattering in proportion to the density of states, which in doped crystals missed measurements by more, nearly always falling short, and sometimes had the wrong sign.", "Doping only moves the Fermi level in the static crystal's bands, which is crude at 10²¹ per cm³. Phonon drag and polarons are left out, and whether the crystal can be so doped or so heated isn't calculated.", "The remaining notes are on the crystal's structure and ground state.", "A real form can lie above another if it is made at high pressure or temperature. DFT can also misrank two forms, as r²SCAN puts rutile above anatase, and hcp Co above bcc."], "caution": "Some of these results are doubtful; see the notes after them.", "structure": {"cell": {"a": 5.387, "b": 16.665, "c": 5.386}, "sites": [["Bi", "8f", 0, 0.1729, 0.4869], ["Te", "4a", 0, 0, 0], ["O", "8e", 0.25, 0.2483, 0.25], ["O", "8e", 0.25, 0.4721, 0.25], ["O", "8f", 0, 0.1094, 0.0778]], "relaxed_in": "r²SCAN", "starting_structure": "a calculated one from the Materials Project"}, "values": {"net_doping_per_cm3": [1e+18, 1e+19, 1e+20, 1e+21], "seebeck_coefficient_microvolt_per_K": {"300 K": [710, 511, 313, 119], "600 K": [772, 573, 375, 179], "900 K": [811, 612, 414, 218]}, "seebeck_coefficient_with_scattering_by_density_of_states_microvolt_per_K": {"300 K": [698, 499, 300, 93], "600 K": [744, 545, 346, 147], "900 K": [782, 584, 385, 189]}, "seebeck_coefficient_by_axis_microvolt_per_K": {"a": {"300 K": [732, 534, 336, 148], "600 K": [814, 615, 417, 223], "900 K": [854, 656, 458, 261]}, "b": {"300 K": [696, 497, 298, 100], "600 K": [744, 545, 346, 146], "900 K": [772, 573, 374, 174]}, "c": {"300 K": [735, 537, 338, 139], "600 K": [796, 598, 399, 202], "900 K": [834, 635, 437, 240]}}, "conductivity_over_relaxation_time_1e18_per_ohm_m_s": {"300 K": [0.01, 0.1, 1.0, 10], "600 K": [0.0089, 0.089, 0.89, 8.3], "900 K": [0.0075, 0.075, 0.74, 7.0]}, "conductivity_over_relaxation_time_by_axis_1e18_per_ohm_m_s": {"a": {"300 K": [0.0051, 0.052, 0.52, 5.8], "600 K": [0.0058, 0.058, 0.58, 6.0], "900 K": [0.006, 0.06, 0.6, 6.1]}, "b": {"300 K": [0.02, 0.2, 1.9, 17], "600 K": [0.014, 0.14, 1.4, 12], "900 K": [0.01, 0.1, 1.0, 8.9]}, "c": {"300 K": [0.0062, 0.062, 0.63, 7.1], "600 K": [0.0066, 0.066, 0.66, 6.6], "900 K": [0.0062, 0.062, 0.61, 6.0]}}, "fermi_level_below_the_valence_band_top_eV": {"300 K": [-0.16, -0.1, -0.04, 0.05], "600 K": [-0.36, -0.24, -0.12, 0.02], "900 K": [-0.58, -0.41, -0.23, -0.03]}, "conductivity_mass_in_electron_masses": {"300 K": [2.7, 2.7, 2.7, 2.8], "600 K": [3.2, 3.2, 3.2, 3.4], "900 K": [3.8, 3.8, 3.8, 4.0]}, "seebeck_mass_in_electron_masses": {"300 K": [5.3, 5.3, 5.2, 4.4], "600 K": [4.3, 4.3, 4.3, 4.0], "900 K": [3.9, 3.9, 3.9, 3.7]}, "highest_power_factor_over_relaxation_time_1e10_W_per_m_K2_s": {"300 K": 16, "600 K": 27, "900 K": 33}, "doping_at_that_power_factor_per_cm3": {"300 K": 5e+20, "600 K": 1e+21, "900 K": 1e+21}, "seebeck_coefficient_at_that_power_factor_microvolt_per_K": {"300 K": 168, "600 K": 179, "900 K": 218}, "gap_of_these_bands_eV": 2.03}, "ground_state": {"method": "r²SCAN", "program": "dft", "energy_above_hull_meV_per_atom": 8, "magnetic_order": "none"}, "notes_on_the_results": {"notes": ["The bands have a gap of 2.03 eV, against a gap of 2.04 eV without spin–orbit coupling.", "Within 0.3 eV of their top, the valence bands have maxima at the zone-boundary point k = (0, 1, 0) (one valley), at the zone-boundary point k = (0.5, 0.5, 0.5) (one valley, 0.15 eV lower), at the zone-boundary point k = (0, 1, 0) (one valley, 0.29 eV lower) and at a point near k = (0.4, 0.99, 0.43) (4 valleys, 0.30 eV lower). Here k is in the reciprocal axes of the conventional cell. Valleys with a barrier of under 15 meV between them count as one. Where two bands cross, the interpolation can make the crossing look like a valley.", "The sums count the calculated bands' states within 1.2 eV of the band edges, with BoltzTraP2's limit on the Fermi function's argument (fd._FD_XMAX) set to 60. For the second set, our script finds the mean squared velocity at each energy in bins of 0.005 meV, on up to eight randomly shifted k-meshes.", "BoltzTraP2 interpolated the bands from 507 k-points that symmetry leaves distinct, and misses further points near the edges by about 1 meV. The crystal's lattice planes lie up to 8.3 Å apart, so each k-point near a band edge was put on a line of 16 across the zone, at right angles to those planes. As a check, the sums were repeated with lines of half as many, and with a Fourier series that is smoother from one line to the next, each time with other random shifts. That changes the given tables of Seebeck coefficients and conductivities by 1% or less, with a coefficient's size taken as at least 86 μV/K and at most 500.", "The highest power factor is sought among the dopings of 10¹⁷ to 10²¹ per cm³ that give the coefficient the carriers' own sign, and leave the Fermi level within 0.5 eV of the gap. At 600 and 900 K it is still rising at one of those limits.", "The remaining notes are on the crystal's structure and ground state.", "The crystal lies 8 meV per atom above another structure of this formula, one from our own calculations in space group P2_1/c.", "Without spin–orbit coupling, a wide gap in r²SCAN of an oxide of Bi is typically within about 10% of the measured edge of absorption."]}, "run_times": {"this_property": ["r²SCAN+SOC single point with band energies, 5 runs (18 atoms, 36 k-points): from 34 s (bands at 21 k-points) to 14 min (bands at 172 k-points) on 16 vCPUs, summing to 22 min.", "BoltzTraP2, band interpolation and Boltzmann transport, 3 runs (18 atoms, 12 bands): from 19 s (293 irreducible k-points) to 25 s (507 irreducible k-points) on 4 vCPUs (AMD EPYC), summing to 64 s.", "BoltzTraP2, band interpolation and search for valleys (18 atoms, 12 bands, 169 irreducible k-points): 2 s on 4 vCPUs (AMD EPYC).", "Together these used 5.8 vCPU-hours."]}}